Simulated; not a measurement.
{"formula": "MgPt9In2", "space_group": "P4/mmm", "property": "orbital make-up of the electronic states", "method": {"name": "r²SCAN, with Löwdin's projections of the states", "program": "our DFT code", "known_error": "In our tests on 61 crystals, our DFT code and VASP agreed within 0.05 eV on a centre and 1 point on a share nine times in ten, but another choice of orbitals often changes a share by 10 to 60% of itself, and typically moves a centre by 0.1 eV, or by 0.3 for an early metal's d and 0.7 for a metal's p."}, "notes": ["Our DFT code projects the states on free atoms' orbitals, made orthogonal by Löwdin's method, and our own script averages over energy, so counts and shares are approximate.", "A shell's centre is the mean energy of the middle 80% of its filled states, over all its element's atoms, and its marks are the means around their 10% and 90% points. Its count includes its share of the bonds, so a formally empty shell has one too.", "Energies are from the Fermi level, and states are counted down to −12 eV, or −17 for In 5s and In 5p. A shell may have gaps between its marks, so its centre is a mean and needn't be a level. Weight in a distant band can pull a mark far out, and the centre too.", "Densities of states are of both spins, and are converged to about 5%, except beside narrow peaks and in dips. Those at the Fermi level are averaged over about 0.1 eV, so beside a steep edge they take in its tail.", "The rest of the states lies in shells that aren't named, such as most elements' outer s, or in no orbital, as between the atoms. Most metals' empty p shells aren't projected on, so their neighbours' counts and shares take in part of that weight.", "These states are calculated without spin–orbit coupling, which would split In 5p and Pt 5d."], "structure": {"cell": {"a": 3.984, "c": 11.972}, "sites": [["Mg", "1a", 0, 0, 0], ["Pt", "1c", 0.5, 0.5, 0], ["Pt", "2e", 0, 0.5, 0.5], ["Pt", "2h", 0.5, 0.5, 0.3306], ["Pt", "4i", 0, 0.5, 0.161], ["In", "2g", 0, 0, 0.3308]], "relaxed_in": "r²SCAN", "starting_structure": "a calculated one from the Alexandria database"}, "values": {"filled_shells": {"Pt 5d": {"electrons_per_atom": 9.0, "centre_eV": -3.18, "lower_mark_eV": -5.5, "upper_mark_eV": -1.0}, "In 5s": {"electrons_per_atom": 1.2, "centre_eV": -6.35, "lower_mark_eV": -9.2, "upper_mark_eV": -0.5}, "In 5p": {"electrons_per_atom": 2.1, "centre_eV": -4.74, "lower_mark_eV": -7.6, "upper_mark_eV": -1.5}}, "states_at_the_fermi_level_per_eV_per_atom": 0.77, "mean_states_per_eV_per_atom_in_ranges_from_the_fermi_level": {"−1.5 to 0 eV": 0.93, "−0.3 to 0 eV": 0.78, "0 to 0.3 eV": 0.67, "0 to 1.5 eV": 0.27}, "shares_at_the_fermi_level_percent": {"Pt 5d": 83, "In 5s": 3, "In 5p": 2, "the rest": 11}, "states_at_the_fermi_level_per_eV_per_atom_of_its_element": {"Pt 5d": 0.85, "In 5s": 0.16, "In 5p": 0.11}}, "ground_state": {"method": "r²SCAN", "program": "our DFT code", "energy_above_hull_meV_per_atom": 2, "magnetic_order": "none"}, "notes_on_the_results": {"notes": ["Within 1.5 eV of the Fermi level the density of states, per eV and atom and averaged over about 0.1 eV, is highest (1.64) at the lower end of that range. Within 1.5 eV of the Fermi level it is lowest (0.068) at +1.00 eV."]}, "run_times": {"this_property": ["Our DFT code, r²SCAN single point with density of states (12 atoms, 243 k-points, 1,734-point k-mesh for the density of states): 26 s on 16 vCPUs (AMD EPYC)."]}}